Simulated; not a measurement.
{"formula": "C4H4ClN3", "space_group": "P2_1/c", "property": "electric field gradients and quadrupole couplings", "method": {"name": "r²SCAN+rVV10", "program": "dft", "known_error": "In our tests on 74 crystals, 83 quadrupole couplings of various elements lay typically 10% from the measured ones, and within 25% four times in five, though small ones can be far off."}, "notes": ["The gradients are for atoms at rest. Vzz is the tensor's principal value of largest size. A coupling is the size of eQVzz/h, for the isotope's tabulated quadrupole moment Q (Stone, IAEA, INDC(NDS)-0833, 2021). A site's number counts its element's sites in the structure's order.", "Our tests had no ²H, and no ¹⁴N in a molecule. Where water or a CH₃, NH₃ or NH₄ group turns, a measured coupling is an average, and can be far smaller.", "The remaining notes are on the crystal's structure and ground state.", "In a crystal of molecules, the gap in r²SCAN+rVV10 was typically 35 to 45% narrower than by G₀W₀ in our tests."], "caution": "The crystal's structure or ground state is in some doubt; see the notes after the results.", "structure": {"cell": {"a": 3.675, "b": 11.541, "c": 12.757, "beta": 99.75}, "sites": [["C", "4e", 0.0359, 0.1848, 0.1081], ["C", "4e", 0.0694, 0.2202, 0.008], ["C", "4e", 0.2332, 0.1702, 0.4975], ["C", "4e", 0.2966, 0.1511, 0.6766], ["H", "4e", -0.0273, 0.1679, 0.9385], ["H", "4e", 0.0872, 0.6019, 0.3783], ["H", "4e", 0.2172, 0.1734, 0.3361], ["H", "4e", 0.4108, 0.0482, 0.4044], ["N", "4e", 0.1505, 0.251, 0.6967], ["N", "4e", 0.284, 0.1269, 0.4049], ["N", "4e", 0.3472, 0.1056, 0.5861], ["Cl", "4e", 0.4519, 0.0641, 0.788]], "relaxed_in": "r²SCAN+rVV10", "starting_structure": "a measured one from the Crystallography Open Database"}, "values": {"sites": {"C1": {"Vzz_1e21_V_per_m2": 3.32, "asymmetry": 0.77}, "C2": {"Vzz_1e21_V_per_m2": 1.68, "asymmetry": 0.55}, "C3": {"Vzz_1e21_V_per_m2": 3.11, "asymmetry": 0.59}, "C4": {"Vzz_1e21_V_per_m2": -2.58, "asymmetry": 0.24}, "H1": {"Vzz_1e21_V_per_m2": 2.89, "asymmetry": 0.09, "isotope": "2H", "quadrupole_coupling_size_MHz": 0.199, "highest_NQR_line_MHz": 0.154}, "H2": {"Vzz_1e21_V_per_m2": 2.81, "asymmetry": 0.06, "isotope": "2H", "quadrupole_coupling_size_MHz": 0.194, "highest_NQR_line_MHz": 0.148}, "H3": {"Vzz_1e21_V_per_m2": 2.98, "asymmetry": 0.19, "isotope": "2H", "quadrupole_coupling_size_MHz": 0.206, "highest_NQR_line_MHz": 0.164}, "H4": {"Vzz_1e21_V_per_m2": 3.02, "asymmetry": 0.19, "isotope": "2H", "quadrupole_coupling_size_MHz": 0.209, "highest_NQR_line_MHz": 0.166}, "N1": {"Vzz_1e21_V_per_m2": -7.1, "asymmetry": 0.34, "isotope": "14N", "quadrupole_coupling_size_MHz": 3.51, "highest_NQR_line_MHz": 2.93}, "N2": {"Vzz_1e21_V_per_m2": -6.09, "asymmetry": 0.45, "isotope": "14N", "quadrupole_coupling_size_MHz": 3.01, "highest_NQR_line_MHz": 2.6}, "N3": {"Vzz_1e21_V_per_m2": -7.33, "asymmetry": 0.39, "isotope": "14N", "quadrupole_coupling_size_MHz": 3.63, "highest_NQR_line_MHz": 3.07}, "Cl": {"Vzz_1e21_V_per_m2": 33.4, "asymmetry": 0.16, "Vzz_axis": "towards a neighbouring C", "isotope": "35Cl", "quadrupole_coupling_size_MHz": 66.1, "highest_NQR_line_MHz": 33.2}}}, "ground_state": {"method": "r²SCAN+rVV10", "program": "dft", "energy_above_hull_meV_per_atom": 247, "magnetic_order": "none"}, "notes_on_the_results": {"notes": ["By Löwdin's projections, Cl's p orbital along the axis of Vzz holds 1.29 electrons, and the two across it 1.93 each on average. These counts move charge from anions to cations, so they compare only between sites with like neighbours, and to about 0.03 electron. In our tests such counts followed large changes of a gradient, but not always those of about 10%.", "The remaining notes are on the crystal's structure and ground state.", "Its volume ends 6% smaller than in the measured structure from which it began. The calculation leaves out thermal and zero-point expansion.", "Learned potentials relaxed some other structures of this formula and put them higher, and DFT didn't calculate them, so one may still be lower."]}, "run_times": {"this_property": ["r²SCAN+rVV10 single point with electric field gradients (48 atoms, 90 k-points): 25 s on 16 vCPUs (Intel Xeon).", "r²SCAN+rVV10 single point (48 atoms, 90 k-points): 23 s on 16 vCPUs (AMD EPYC).", "Together these used 13 vCPU-minutes."]}}